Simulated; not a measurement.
{"formula": "AuGeTe4", "space_group": "C2/m", "property": "electric field gradients and quadrupole couplings", "method": {"name": "r²SCAN+rVV10", "program": "dft", "known_error": "These runs use's own PAW data, which differ from the ground state's."}, "notes": ["The gradients are for atoms at rest. Vzz is the tensor's principal value of largest size. A coupling is the size of eQVzz/h, for the isotope's tabulated quadrupole moment Q (Stone, IAEA, INDC(NDS)-0833, 2021). A site's number counts its element's sites in the structure's order.", "Spin–orbit coupling is left out, which can move the gradients at and beside Au and Te. In our tests it moved some heavy elements' by next to nothing, and Bi's in Bi₂Se₃ by over half."], "caution": "Some of these results are doubtful; see the notes after them.", "values": {"sites": {"Au": {"Vzz_1e21_V_per_m2": -6.35, "asymmetry": 0.14, "Vzz_axis": "towards a neighbouring Te", "isotope": "197Au", "quadrupole_coupling_size_MHz": 84.0, "highest_NQR_line_MHz": 42.1}, "Ge": {"Vzz_1e21_V_per_m2": 1.64, "asymmetry": 0.74, "isotope": "73Ge", "quadrupole_coupling_size_MHz": 7.77, "highest_NQR_line_MHz": 1.24}, "Te1": {"Vzz_1e21_V_per_m2": 7.65, "asymmetry": 0.02}, "Te2": {"Vzz_1e21_V_per_m2": -16.9, "asymmetry": 0.5}}}, "structure": {"cell": {"a": 12.909, "b": 4.185, "c": 7.119, "beta": 124.32}, "sites": [["Au", "2a", 0, 0, 0], ["Ge", "2d", 0, 0.5, 0.5], ["Te", "4i", 0.1421, 0, 0.8226], ["Te", "4i", 0.3492, 0, 0.6801]], "relaxed_in": "r²SCAN+rVV10", "starting_structure": "a calculated one from the Alexandria database"}, "ground_state": {"method": "r²SCAN+rVV10", "program": "dft", "energy_above_hull_meV_per_atom": 48, "magnetic_order": "none"}, "notes_on_the_results": {"notes": ["By Löwdin's projections in the DFT code, Au's d orbitals hold 9.59 electrons, and dxy + dx²−y² − (dxz + dyz)/2 − dz² is +0.06, with z along the axis of Vzz. These counts move charge from anions to cations, so they compare only between sites with like neighbours, and to about 0.03 electron. A positive imbalance makes Vzz more positive, but uneven p orbitals, which aren't counted, often outweigh it.", "The gradient at Au is less sure than the known error says. Those of linear gold(I) were 11 to 38% too small, and those of square-planar gold(III) up to 1.9 mm/s off, most of all where the measured one is near zero.", "At Ge, Te1 and Te2, a coarser mesh of k-points may change the gradient by up to a quarter, or by 0.04 × 10²¹ V/m² where it is small."]}, "run_times": {"this_property": ["r²SCAN+rVV10 single point with electric field gradients (6 atoms, 2,560 k-points): 36 s on 16 vCPUs (Intel Xeon).", "r²SCAN+rVV10 single point with electric field gradients on a coarser k-mesh as a check (6 atoms, 1,215 k-points): 79 s on 4 vCPUs (Intel Xeon).", "r²SCAN+rVV10 single point (6 atoms, 540 k-points): 15 s on 16 vCPUs (Intel Xeon).", "Together these used 19 vCPU-minutes."]}}